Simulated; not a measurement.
{"formula": "BiSc6Se3", "space_group": "P2_1/m", "property": "orbital make-up of the electronic states", "method": {"name": "r²SCAN, with Löwdin's projections of the states", "program": "our DFT code", "known_error": "In our tests on 61 crystals, our DFT code and VASP agreed within 0.05 eV on a centre and 1 point on a share nine times in ten, but another choice of orbitals often changes a share by 10 to 60% of itself, and typically moves a centre by 0.1 eV, or by 0.3 for an early metal's d and 0.7 for a metal's p."}, "notes": ["Our DFT code projects the states on free atoms' orbitals, made orthogonal by Löwdin's method, and our own script averages over energy, so counts and shares are approximate.", "A shell's centre is the mean energy of the middle 80% of its filled states, over all its element's atoms, and its marks are the means around their 10% and 90% points. Its count includes its share of the bonds, so a formally empty shell has one too.", "Energies are from the Fermi level, and states are counted down to −17 eV. A shell may have gaps between its marks, so its centre is a mean and needn't be a level. Weight in a distant band can pull a mark far out, and the centre too.", "Densities of states are of both spins, and are converged to about 5%, except beside narrow peaks and in dips. Those at the Fermi level are averaged over about 0.1 eV, so beside a steep edge they take in its tail.", "The rest of the states lies in shells that aren't named, such as most elements' outer s, or in no orbital, as between the atoms. Most metals' empty p shells aren't projected on, so their neighbours' counts and shares take in part of that weight.", "The d shell of Sc is wide enough to take in part of the neighbours' states, so its weight in the filled states and at the Fermi level can be too high.", "These states are calculated without spin–orbit coupling, which would split Bi 6p and Se 4p."], "structure": {"cell": {"a": 11.317, "b": 3.875, "c": 11.498, "beta": 115.76}, "sites": [["Bi", "2e", 0.0794, 0.25, 0.2261], ["Sc", "2e", 0.1002, 0.25, 0.9656], ["Sc", "2e", 0.363, 0.25, 0.5107], ["Sc", "2e", 0.4467, 0.25, 0.0857], ["Sc", "2e", 0.7121, 0.25, 0.7466], ["Sc", "2e", 0.7916, 0.25, 0.2269], ["Sc", "2e", 0.9314, 0.25, 0.5833], ["Se", "2e", 0.1754, 0.25, 0.5965], ["Se", "2e", 0.4741, 0.25, 0.3377], ["Se", "2e", 0.7248, 0.25, 0.977]], "relaxed_in": "r²SCAN", "starting_structure": "a calculated one from the Alexandria database"}, "values": {"filled_shells": {"Bi 6s": {"electrons_per_atom": 1.6, "centre_eV": -11.7, "lower_mark_eV": -12.0, "upper_mark_eV": -10.5}, "Bi 6p": {"electrons_per_atom": 3.9, "centre_eV": -3.24, "lower_mark_eV": -5.1, "upper_mark_eV": -2.0}, "Sc 3d": {"electrons_per_atom": 2.0, "centre_eV": -1.94, "lower_mark_eV": -6.8, "upper_mark_eV": -0.2}, "Se 4p": {"electrons_per_atom": 4.7, "centre_eV": -5.09, "lower_mark_eV": -6.1, "upper_mark_eV": -4.0}}, "states_at_the_fermi_level_per_eV_per_atom": 0.64, "mean_states_per_eV_per_atom_in_ranges_from_the_fermi_level": {"−1.5 to 0 eV": 0.62, "−0.3 to 0 eV": 0.74, "0 to 0.3 eV": 0.6, "0 to 1.5 eV": 0.89}, "shares_at_the_fermi_level_percent": {"Sc 3d": 85, "Se 4p": 2, "Bi 6p": 1, "the rest": 12}, "states_at_the_fermi_level_per_eV_per_atom_of_its_element": {"Bi 6s": 0.009, "Bi 6p": 0.055, "Sc 3d": 0.91, "Se 4p": 0.054}}, "ground_state": {"method": "r²SCAN", "program": "our DFT code", "energy_above_hull_meV_per_atom": 100, "magnetic_order": "none"}, "notes_on_the_results": {"notes": ["Within 1.5 eV of the Fermi level the density of states, per eV and atom and averaged over about 0.1 eV, is highest (1.25) at +1.35 eV. Within 1.5 eV of the Fermi level it is lowest (0.056) at the lower end of that range."]}, "run_times": {"this_property": ["Our DFT code, r²SCAN single point with density of states (20 atoms, 144 k-points, 833-point k-mesh for the density of states): 1.8 min on 16 vCPUs (AMD EPYC)."]}}